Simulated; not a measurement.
{"property": "migration barrier, by several methods", "host": "GeO2", "host_structure": "α-quartz", "defect": "interstitial Ni", "charge": 1, "unpaired_electrons": 1, "definition": "The highest point of the lowest path that was found on which the guest can travel without end in at least one direction, counted from the defect's lowest form (a form is a relaxed local minimum), at a fixed charge and spin. As for diffusion in equilibrium, the path needn't pass through that form, though a guest that starts there has to get out of it first. The guest may take a host atom's site while that atom stays beside it (within 3.3 Å for the lowest form, unless the path has a lower one, and about 4.7 Å on the way, or 0.3 Å more in the larger cell). It leaves out the energy to form the defect, and any trapping at others. That path is r²SCAN's, for travel along [0 0 1]. A rough first look in r²SCAN tried the charges +2, +1 and 0. This one was taken as the lowest of those over part of the gap. It needn't be the stable one at a given Fermi level.", "in_every_method": "The structures are r²SCAN's, in fixed supercells on the host's r²SCAN lattice, and the other methods' values are at those. A method shares the doubts of those that it builds on. There is no zero-point, thermal or spin–orbit term, and the two functionals have no added dispersion term. The number of unpaired electrons is held. A charged cell has a uniform background, and no correction, which would nearly cancel in a barrier.", "check_against_measurements": "The only measured barriers of interstitials in oxides were of H, Li and He in TiO₂, SnO₂ and In₂O₃. The methods agreed far better with each other than with those. The search can miss a lower form or path, which no later method would mend, and a measured barrier can include trapping or be along a harder direction.", "methods": [{"method": "r²SCAN", "program": "dft", "how": "Plane-wave PAW DFT, on the host's r²SCAN lattice, with the supercell fixed and all atoms free. Forms were relaxed from many starts and joined by climbing-image elastic bands, in r²SCAN at 420 eV, in 72 sites with one mean-value k-point. The search then went on from its low forms and hops in 243 sites with the Γ point. In all it took 109 relaxations and 53 bands in r²SCAN. r²SCAN's barrier is from single points on the deciding structures, at 520 eV with one mean-value k-point. Those runs were made earlier, and aren't among the times below.", "known_error": "It missed 5 measured barriers in oxides by 0.42 eV on average (at worst 1.16 too low).", "barrier_eV": 0.35}, {"method": "HSE06", "program": "dft", "how": "r²SCAN's value, plus the change from r²SCAN to HSE06 in self-consistent single points, in 72 sites at 520 eV with one mean-value k-point.", "known_error": "It missed 5 measured barriers in oxides by 0.44 eV on average (at worst 1.17 too low).", "barrier_eV": 0.27}, {"method": "RPA+ on r²SCAN's orbitals", "program": "dft", "how": "r²SCAN's value, plus the change from r²SCAN to exact exchange with random-phase correlation and a local short-range correction, evaluated once on r²SCAN's orbitals. That is for the whole cell of 72 sites at 500 eV, without the cores' correlation, at the one k-point (½, ½, 0).", "known_error": "It missed 5 measured barriers in oxides by 0.47 eV on average (at worst 1.16 too low). Another k-point moved its change by up to 0.24 eV in a test with a small gap, and by 0.03 or less in four others.", "barrier_eV": 0.23, "each_run_with_its_scf": ["21.0 minutes on 32 vCPUs, with 25 GiB", "20.2 minutes on 32 vCPUs, with 25 GiB"]}, {"method": "RPA+ on HSE06's orbitals", "program": "dft", "how": "HSE06's value, plus the change from HSE06 to exact exchange with random-phase correlation and a local short-range correction, evaluated once on HSE06's orbitals. That is for the whole cell of 72 sites at 500 eV, without the cores' correlation, at the one k-point (½, ½, 0).", "known_error": "It missed 5 measured barriers in oxides by 0.47 eV on average (at worst 1.16 too low). Other k-points moved its change by up to 0.05 eV in five hops in Si and Ge.", "barrier_eV": 0.24, "each_run_with_its_scf": ["28.2 minutes on 32 vCPUs, with 31 GiB", "28.6 minutes on 32 vCPUs, with 31 GiB"]}, {"method": "CCSD(T) embedded in RPA+", "program": "dft", "how": "The value in RPA+ on HSE06's orbitals, plus the change when coupled cluster with singles, doubles and perturbative triples replaces it for 65 electrons on and around 1 Ni and 6 O, in the same cell and at the same k-point. It keeps about 8 to 11 virtual natural orbitals for each occupied one, with an MP2 correction for more. The rest of the crystal stays in RPA+.", "known_error": "It missed 5 measured barriers in oxides by 0.46 eV on average (at worst 1.13 too low). A larger region or more virtual orbitals moved it by up to 0.03 eV in five simple closed-shell hops.", "doubts": ["Some of these results are doubtful; see the notes after them."], "barrier_eV": 0.26, "each_run_with_its_scf_and_rpa": ["123.7 minutes on 60 vCPUs, with 87 GiB", "128.7 minutes on 60 vCPUs, with 88 GiB"], "notes_on_the_results": {"doubts": ["The program warned of embedding_open_shell_cut, as given below."]}}], "warnings_in_those_runs": {"correlation_precision": "With these settings, the correlated method runs partly below double precision.", "embedding_open_shell_cut": "Energy differences, such as spin gaps, can be wrong by several tenths of an eV."}, "structures": {"about": "r²SCAN's places in the smaller cell, in Å, of the atoms near the change, at the minimum and then at the saddle, where like atoms are paired by nearness. The saddle needn't lie beside the minimum, so the arrows needn't show a single hop, and an atom's periodic image may be nearer to the guest than the place that is shown. A star marks CCSD(T)'s region.", "unit_cell_ang": [[4.986, 0.0, 0.0], [-2.493, 4.318, 0.0], [0.0, 0.0, 5.677]], "supercell_ang": [[9.973, 0.0, 0.0], [-4.986, 8.637, 0.0], [0.0, 0.0, 11.354]], "atoms": ["Ni* 0.00 0.00 0.00 → 0.80 -1.12 -0.99", "O* -0.88 -1.82 -0.36 → -0.87 -2.00 -0.35", "O* -0.26 1.49 1.37 → -0.42 1.60 1.41", "O* -1.14 0.99 -1.37 → -1.11 1.28 -1.50", "O* 1.38 0.41 -2.40 → 1.41 0.36 -2.28", "O* 2.03 -0.13 0.35 → 2.02 -0.04 0.35", "O* 1.36 -3.09 -1.46 → 1.15 -3.14 -1.55", "Ge -1.99 -1.41 0.99 → -1.91 -1.43 0.98", "Ge 2.25 1.03 -1.00 → 2.31 1.16 -0.95", "Ge -0.29 0.57 -2.89 → -0.27 0.58 -2.87", "Ge -0.28 -3.38 -0.95 → -0.44 -3.62 -0.94", "O -1.03 -0.98 2.41 → -0.86 -1.00 2.30", "O -0.87 -0.98 -3.40 → -0.87 -1.00 -3.32", "Ge -0.32 0.54 2.89 → -0.28 0.57 2.82", "Ge 3.09 -1.43 0.94 → 3.05 -1.37 0.97", "O 2.02 -2.71 1.45 → 1.99 -2.68 1.42", "O -3.08 -0.18 0.40 → -2.87 -0.12 0.38", "O 1.71 2.58 -0.41 → 1.62 2.65 -0.41", "Ge -2.87 0.91 -0.96 → -2.74 0.98 -0.98", "Ge 0.67 2.95 0.95 → 0.56 2.97 0.96"]}, "run_times": ["r²SCAN single point, in the DFT code, 2 runs (73 atoms): 18 s each on 16 vCPUs (AMD EPYC).", "HSE06 single point, in the DFT code, 2 runs (73 atoms): 126 to 167 s each on 16 vCPUs (AMD EPYC, Intel Xeon).", "RPA+ single point on r²SCAN's orbitals, in the DFT code, 2 runs (73 atoms): 1,213 to 1,262 s each on 32 vCPUs (AMD EPYC).", "RPA+ single point on HSE06's orbitals, in the DFT code, 2 runs (73 atoms): 1,695 to 1,719 s each on 32 vCPUs (AMD EPYC).", "CCSD(T) within RPA+ single point on HSE06's orbitals, in the DFT code, 2 runs (73 atoms): 7,425 to 7,724 s each on 60 vCPUs (Intel Xeon)."]}